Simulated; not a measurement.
{"fragment": "RuF5", "formula": "RuF5", "covered_by": "CH3*, 7 in the cell, or 7.2 a nm²", "face": "CsCl-type RuSi(110)", "about": "Part of a network of reactions for the thermal atomic layer deposition of RuSi on itself. The slab was cut from the crystal at rev-vdW-DF2's lattice (a = 2.931 Å), and is 6.3 Å thick, with its lowest 50% of atoms held and Ru and Si outermost. In rev-vdW-DF2 it had the lowest surface energy of 8 endings of 5 low-index faces that aren't polar, each in its smallest cell, at chemical potentials midway between those of the film's equilibria with its two neighbouring solids. In rev-vdW-DF2's tests of this slab with Cl, CO and an adatom, a finer k-mesh than the energies' moved an energy of adsorption by up to 0.03 eV (1.5%), a wider cell (where the site was the same) by 0.02 eV (1.1%), and more held layers by 0.04 eV (2.2%), where the percentages are of those energies' mean size. The film is taken to be this form of the crystal, though it may grow in another, or be amorphous.", "method": "Plane-wave PAW DFT in our DFT code. rev-vdW-DF2 made the structures and vibrations, from starts that learned potentials proposed, and r²SCAN+rVV10, optB88-vdW and RPBE are single points on those structures. optB88-vdW is close kin to rev-vdW-DF2, so their agreement shows little. RPBE has no dispersion, so it binds large fragments too weakly, to the slab and to each other. A star marks what is adsorbed. Energies are electronic, with no zero-point energy unless they say so. PET-MAD ran with D3 dispersion. The slab is Ru32Si32, with its lowest 32 atoms held, in a cell of 0.97 nm² by 22.5 Å, with a dipole correction. Its k-mesh is 2×2 shifted for structures and 3×3 for energies, which are extrapolated from a Gaussian smearing of 0.2 eV. Each energy had a search for lower electronic states. rev-vdW-DF2's also tested for a magnet, and the other methods have spin only where it found one. In a bond or a structure the slab's atoms are marked (s) and the layer's (l), and z is from the slab's highest atom under the layer alone. Atoms count as bonded within 1.22 times the sum of their covalent radii plus 0.1 Å, and hollows of different stacking aren't told apart. Wavenumbers are with the slab held still, so by the reduced mass the stretch of a bond to one of its atoms is too low, by up to about half where that atom is much the lighter. The layer is held still too, so the stretch of a heavy atom's bond to one of its light atoms can be several times too low. The layer's copies are spectators, and whatever the equation names is added to them. Every structure has that same count, which stay whole on the slab but are arranged anew, and its energy is taken against the layer alone, as its own search arranged it, which needn't be the lowest way. What is added can squeeze the spectators into the rest of a small cell, which can cost more than on a wide face at this coverage. Only a metal atom that is added, bare or in a complex, may bond to spectators, and not if one of its ligands is their like. Any other bond to one counts as another species, and so as another step. Whether such a layer would form, or last at a process's temperature, isn't tested here.", "the_layer_alone_in_rev-vdW-DF2": {"copies_by_their_bonds": {"C to 1 Ru": 5, "C to 1 Si": 2}}, "known_errors": ["Against 9 binding energies of H, O and small molecules on Ru, Rh and Ir, derived from measurements, the mean absolute error was 0.33 eV (29% of the mean size) in rev-vdW-DF2, 0.49 (43%) in r²SCAN+rVV10, 0.33 (29%) in optB88-vdW and 0.29 (25%) in RPBE. In rev-vdW-DF2, all of them were too strong. RPBE's error is mostly that of NH₃ and two alkanes, which it binds too weakly or not at all. In rev-vdW-DF2, 7 differences between them of over 0.2 eV (0.61 on average) were 25% off, and 100% had the right sign. So rev-vdW-DF2 missed our pass mark (0.2 eV and 25%, with differences under 50% off and 85% right in sign). Trends between faces are barely tested. No measured case had a halogen, a precursor or a large ligand, or was on Mo or a compound.", "In all 26 whole reactions that were checked against tabulated enthalpies (of metal halides, carbonyls and RuO₄), all four methods put the way from the gaseous precursor to the film too far uphill, by a mean 1.6 to 1.9 eV a molecule (47% to 57% of the mean size). Their spread doesn't show this error, and how it's shared among the steps is unknown.", "That check is of clean faces. Among spectators only two values were checked, water's binding among O on Ru and CO's barrier to burning among O on Rh (with 0.44 of a layer, against the measured 0.5), and the mean absolute error was 0.18 eV (20% of the mean size) in rev-vdW-DF2, 0.33 (37%) in r²SCAN+rVV10, 0.18 (21%) in optB88-vdW and 0.27 (30%) in RPBE. These are too few for a pass.", "A lower arrangement may exist. A fragment that is no step's reactant has seldom had such a start.", "Of 161 random states and tops on covered faces, a search twice as long from another seed found one lower by over 0.1 eV for 29 (18%), by 1.12 eV at most, and only a higher one for 25. It found one for 1 of the 2 that had none.", "In 14 random cases with no spin in the narrower cells, VASP's r²SCAN+rVV10 gave the saddles' heights over their two ends within 0.008 eV of this program's on average (1.0% of their mean size), and 0.04 eV at worst."], "search": "The learned potential PET-MAD relaxed 112 starts, and then 64 changes to the lowest. The starts brought the free molecule down onto the layer or into a hole in it, or took its poses from the clean face, so a lower form may lie behind a barrier. Some were set aside, as it broke up (2 starts). Another learned potential relaxed the lowest again. DFT relaxed 5 of the proposed structures.", "reaction": "RuF5(g) → RuF5*", "its_energy_eV": {"covered": {"rev-vdW-DF2": -2.85, "r²SCAN+rVV10": -3.44, "optB88-vdW": -2.96, "RPBE": -0.14, "range": "3.30 eV, 141% of their mean size (0.59 eV without RPBE)", "signs": "agree"}, "clean": {"rev-vdW-DF2": -4.15, "r²SCAN+rVV10": -4.54, "optB88-vdW": -4.68, "RPBE": -3.16}}, "rise_from_the_clean_face_eV": {"rev-vdW-DF2": 1.3, "r²SCAN+rVV10": 1.1, "optB88-vdW": 1.72, "RPBE": 3.02, "range": "1.92 eV, 108% of their mean size (0.62 eV without RPBE)", "signs": "agree"}, "entrance": "PET-MAD pressed the molecule through the layer onto the slab and lifted it off in several ways, and DFT relaxed only the highest point of the lowest one or two, with the height of its centre held and springs that keep its bonds from stretching far, which can raise it. A point whose layer then moved by over 0.8 Å is passed over, so the easiest way in may be lower. It lay 4.8 Å from the slab, and at -0.79 eV against the free molecule in rev-vdW-DF2. So no clear barrier over the gas was seen, but the potential may hide one further in. The layer moved by up to 0.3 Å in that relaxation, so a point further in may lie higher.", "in_rev-vdW-DF2": {"bonded": "Ru to 2 Ru and 2 Si; F to 1 Ru (×2); F to 1 Si (×2)", "bonded_on_the_clean_face": "Ru to 1 Ru; F to 1 Si (×4)", "bonds_to_the_slab_Å": {"Ru1–Si(s)": [2.51, 2.51], "Ru1–Ru(s)": [2.83, 2.83], "F3–Ru(s)": [2.15], "F4–Si(s)": [1.79], "F5–Si(s)": [1.77], "F6–Ru(s)": [2.14]}, "own_bonds_Å": {"Ru1–F2": 1.9, "Ru1–F3": 2.0, "Ru1–F4": 2.03, "Ru1–F5": 2.02, "Ru1–F6": 2.01}, "bader_charge_e": -2.19, "bader_charges_e": {"Ru1": 1.15, "F2": -0.57, "F3": -0.62, "F4": -0.76, "F5": -0.76, "F6": -0.62}, "work_function_eV": {"the_layer_alone": 4.73, "with_it": 5.67}, "to_the_nearest_spectators_Å": ["F6–H(l) 2.00", "F3–H(l) 2.08", "F3–H(l) 2.10"], "structure_Å": "Ru1 0.00 0.00 1.46; F2 0.03 0.03 3.36; F3 -1.69 1.07 1.53; F4 -1.26 -1.58 1.65; F5 1.24 1.60 1.51; F6 1.75 -0.99 1.52; Si(s) -1.12 -1.58 -0.14; Si(s) 1.04 1.52 -0.24; Ru(s) -1.58 1.08 -0.62; Ru(s) 1.62 -1.01 -0.62; H(l) 0.72 -2.65 1.97; H(l) -3.54 2.02 1.60; H(l) -3.24 -0.29 1.92"}, "doubts": ["Some of these results are doubtful; see the notes after them."], "notes_on_the_results": {"doubts": ["RuF5*, with the layer, moves an atom of the slab by about 0.93 Å, so it doesn't simply lie on the face as that was cut.", "In rev-vdW-DF2 1 of 5 starts of RuF5* on the clean face didn't stay as they were. The lowest of those became RuF4* + F*, 0.22 eV below the given state, which may be short-lived."]}, "run_times": ["a search for a fragment's layers with the learned potential PET-MAD (120 atoms): 3,605 s on 16 vCPUs (AMD EPYC).", "anneals by molecular dynamics, and relaxations with a learned potential, and not DFT (92 atoms): 105 s on one shared H100.", "relaxations with a learned potential, and not DFT, 2 runs (92 to 98 atoms): 2 s each on one shared H100.", "rev-vdW-DF2 relaxation of a slab in our DFT code, 10 runs (92 to 98 atoms): 71 to 308 s each on 16 vCPUs (AMD EPYC, Intel Xeon).", "rev-vdW-DF2 single point on a slab in our DFT code, with a search for lower electronic states, 7 runs (92 to 98 atoms): 27 to 647 s each on 16 vCPUs (AMD EPYC, Intel Xeon).", "a search for a fragment's poses with the learned potential PET-MAD (70 atoms): 726 s on 16 vCPUs (Intel Xeon).", "a search for a fragment's poses among spectators with the learned potential PET-MAD (98 atoms): 1,342 s on 16 vCPUs (AMD EPYC).", "r²SCAN+rVV10 single point on a slab in our DFT code, with a search for lower electronic states, 4 runs (92 to 98 atoms): 97 to 614 s each on 16 vCPUs (AMD EPYC, Intel Xeon).", "optB88-vdW single point on a slab in our DFT code, with a search for lower electronic states, 4 runs (92 to 98 atoms): 52 to 503 s each on 16 vCPUs (AMD EPYC, Intel Xeon).", "RPBE single point on a slab in our DFT code, with a search for lower electronic states, 4 runs (92 to 98 atoms): 36 to 348 s each on 16 vCPUs (AMD EPYC, Intel Xeon).", "rev-vdW-DF2 force constants of an adsorbate by finite differences in our DFT code (98 atoms): 701 s on 16 vCPUs (Intel Xeon).", "rev-vdW-DF2 relaxation with a molecule's height held in our DFT code, with the learned potential PET-MAD choosing the steps, 2 runs (98 atoms): 173 to 559 s each on 16 vCPUs (AMD EPYC, Intel Xeon)."]}